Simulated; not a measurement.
{"formula": "Tl2InGaTe4", "space_group": "I-42m", "property": "refractive index and optical absorption", "method": {"name": "r²SCAN+rVV10 by independent particles, moved to HSE06's gap, without excitons, local fields, phonons or spin–orbit coupling", "program": "dft", "known_error": "In our tests on 54 crystals with direct gaps over 1.2 eV, it missed the refractive index measured below the gap by 3% on average, while Abbe numbers were about a quarter too high, and absorption near the edge was often only half the measured."}, "notes": ["If p, d or f levels of Tl and Te form a band edge, spin–orbit coupling mixes them, which can brighten a weak or forbidden transition, though not one that parity forbids, and can shrink the spread between polarisations.", "Coordinates of k are in the reciprocal axes of the conventional cell.", "The remaining notes are on the crystal's structure and ground state.", "Without spin–orbit coupling, a narrow gap in r²SCAN+rVV10 of a compound of Sb, Te, Hg or Tl can be too wide as well as too narrow."], "caution": "Some of these results are doubtful; see the notes after them.", "values": {"refractive_index_at_long_wavelengths": 3.38, "electronic_permittivity": 11.4, "refractive_index_at_589_nm": 4.19, "refractive_index_at_589_nm_by_polarisation": {"across c": 4.06, "along c": 4.45}, "birefringence_at_long_wavelengths": 0.145, "birefringence_at_589_nm": 0.389, "abbe_number": null, "onset_of_direct_absorption_at_1_per_μm_eV": 1.47, "onset_above_band_gap_eV": 0.54, "onset_of_direct_absorption_at_10_per_μm_eV": 2.11, "direct_absorption_at_589_nm_per_μm": 9.8, "efficiency_of_an_ideal_solar_cell_0.5_μm_thick_by_direct_absorption_percent": 17.5}, "structure": {"cell": {"a": 8.494, "c": 7.043}, "sites": [["Tl", "4c", 0, 0.5, 0], ["In", "2a", 0, 0, 0], ["Ga", "2b", 0, 0, 0.5], ["Te", "8i", 0.1743, 0.1743, 0.2669]], "relaxed_in": "r²SCAN+rVV10", "starting_structure": "a calculated one from the Open Quantum Materials Database"}, "ground_state": {"method": "r²SCAN+rVV10", "program": "dft", "energy_above_hull_meV_per_atom": 3, "magnetic_order": "none"}, "notes_on_the_results": {"notes": ["Every transition is moved up by 0.17 eV, which makes the least direct gap 1.01 eV, as in HSE06. The band gap in HSE06 is 0.93 eV, and without phonons nothing is absorbed between the two.", "The transition across r²SCAN+rVV10's least direct gap, at a point near k = (1, 0, 0.14), is forbidden or nearly so: its Kane energy 2|p|²/m is under 0.01 eV. The first transition at that point whose mean Kane energy is 1 eV or more lies 1.19 eV higher.", "Direct absorption that is under 1 per μm, but can still matter in a thick piece, begins at the least direct gap of 1.01 eV.", "Some polarisation reaches 1 per μm at 1.44 eV, and at 1.82 eV all of them do, a spread of 0.39 eV. By axis, it is first reached at 1.44 eV across c and 1.82 eV along c.", "Up to 8 eV, the mean ε₂, smoothed by 0.1 eV, has peaks of 17 at 3.3 eV and 17 at 4.2 eV.", "Light of 589 nm lies above the direct gap, so the index there is the real part of a complex one, which we haven't tested and which can change fast with the wavelength. The mean index rises by 0.4938 from 656 to 486 nm, for an Abbe number of 6.5, which doesn't count, since the crystal absorbs at or near those wavelengths.", "Sunlight (AM1.5G) offers 51.8 mA/cm² above the band gap of 0.93 eV, of which a film 500 nm thick on a mirror, with no reflection at its front, absorbs 30.3 by direct transitions. With only the radiative loss of a perfect absorber with that gap, a film's efficiency would be 17.5%.", "Spin–orbit coupling, which is left out, narrows the least direct gap by 0.22 eV, and may move the onsets by as much. The absorption at 589 nm could then be much stronger.", "The onsets share the error of HSE06's gap. In our tests on 27 semiconductors to which it gave under 1 eV, HSE06 missed the measured gap by 0.2 eV on average."]}, "run_times": {"this_property": ["HSE06 single point with band energies (8 atoms, 4×4×4 k-mesh, bands at 4 k-points): 27 s on 16 vCPUs (AMD EPYC).", "r²SCAN+rVV10 single point with independent-particle optics (8 atoms, 5×5×5 k-mesh, 103 bands, k·p interpolation between the k-points): 46 s on 4 vCPUs (AMD EPYC).", "r²SCAN+rVV10 single point with independent-particle optics (8 atoms, 5×5×5 k-mesh, 1 k-point for the optics, 14 empty bands): 27 s on 4 vCPUs (AMD EPYC).", "Together these used 12 vCPU-minutes."]}}